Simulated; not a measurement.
{"formula": "BaMg3Ni", "space_group": "Pm-3m", "property": "Bader charges", "method": {"name": "r²SCAN, with Bader's analysis of the density", "program": "our DFT code", "known_error": "In our tests on over 100 crystals, our DFT code's and VASP's mean charges of an element differed by 0.01 e in the median, and by about 0.3 e at most, in perchlorates, where our DFT code's match a calculation with all the electrons."}, "notes": ["A Bader charge is not an oxidation state: in a salt it's usually smaller, and in an alloy it also counts how the atoms share the space.", "Our own script averages the atoms' charges, and gives any maximum of the density on a bond between two like atoms of a non-metal or metalloid to those atoms.", "Electrons between the atoms, as in an electride, count as an atom's unless the density has a maximum there.", "The remaining notes are on the crystal's structure and ground state.", "r²SCAN can give a metal moments that are too large, or that the real one lacks, and can choose the wrong order."], "structure": {"cell": {"a": 5.059}, "sites": [["Ba", "1a", 0, 0, 0], ["Mg", "3c", 0, 0.5, 0.5], ["Ni", "1b", 0.5, 0.5, 0.5]], "relaxed_in": "r²SCAN", "starting_structure": "a calculated one from the Alexandria database"}, "values": {"mean_charges_e": {"Ba": 0.93, "Mg": 1.08, "Ni": -4.16}, "mean_basin_volumes_Å3": {"Ba": 32.2, "Mg": 13.3, "Ni": 57.4}}, "ground_state": {"method": "r²SCAN", "program": "our DFT code", "energy_above_hull_meV_per_atom": 64, "magnetic_order": "ferromagnetic"}, "run_times": {"this_property": ["Our DFT code, r²SCAN single point with Bader charges (5 atoms, 686 k-points, spin-polarised): 29 s on 4 vCPUs (AMD EPYC)."]}}